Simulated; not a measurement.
{"formula": "SrSn5Te7", "space_group": "Cmcm", "property": "relaxed structure and formation energy", "method": {"name": "r²SCAN+rVV10", "program": "dft"}, "notes": ["A learned potential took the relaxation's first steps, and DFT finished it. No distortion of lower symmetry was looked for, except any that an order of spins or orbitals brings, so the crystal may be unstable against one.", "The values with spin–orbit coupling rest on a further run, with no atom moved. All the others leave it out.", "The hull is built from a list of measured and predicted phases of these elements, in the same method. Most of those were relaxed by a learned potential and then loosely by DFT, which in a few left the potential's cell as it was.", "The states at the Fermi level are averaged over about 0.1 eV.", "A label such as Sn1 counts that element's sites, in the structure's order.", "The formation energy is relative to fcc Sr (ferromagnetic in r²SCAN+rVV10, unlike the real metal; the moments lower that metal by about 8 meV per Sr atom), grey Sn and trigonal Te.", "Our list of phases has no other structure of this formula, so none was compared."], "structure": {"cell": {"a": 4.417, "b": 14.53, "c": 26.315}, "sites": [["Sr", "4c", 0, 0.1999, 0.25], ["Sn", "4a", 0, 0, 0], ["Sn", "8f", 0, 0.2744, 0.5737], ["Sn", "8f", 0, 0.4545, 0.1479], ["Te", "4c", 0, 0.5351, 0.25], ["Te", "8f", 0, 0.0969, 0.1097], ["Te", "8f", 0, 0.1823, 0.675], ["Te", "8f", 0, 0.3638, 0.0361]], "relaxed_in": "r²SCAN+rVV10", "before_relaxation": {"source": "a calculated one from the Alexandria database", "space_group": "Cmcm", "cell": {"a": 4.517, "b": 14.799, "c": 26.19}, "sites": [["Sr", "4c", 0, 0.2034, 0.25], ["Sn", "4a", 0, 0, 0], ["Sn", "8f", 0, 0.2718, 0.5744], ["Sn", "8f", 0, 0.4589, 0.1476], ["Te", "4c", 0, 0.5438, 0.25], ["Te", "8f", 0, 0.1, 0.1104], ["Te", "8f", 0, 0.1769, 0.6763], ["Te", "8f", 0, 0.3648, 0.036]]}}, "values": {"formation_energy_eV_per_atom": -0.51, "energy_above_hull_meV_per_atom": 28, "cohesive_energy_eV_per_atom": 3.34, "band_gap_eV": 0.0, "states_at_fermi_level_per_eV_per_atom": 0.48, "unenhanced_sommerfeld_coefficient_mJ_per_K2_per_mol_of_atoms": 1.12, "density_g_per_cm3": 6.19, "volume_Å3_per_atom": 32.48, "magnetic_order": "none", "formation_energy_with_spin_orbit_eV_per_atom": -0.502, "band_gap_with_spin_orbit_eV": 0.0, "states_at_fermi_level_with_spin_orbit_per_eV_per_atom": 0.47, "dimensions_of_bonding": 3, "is_polar": false, "nearest_neighbours_Å": {"Sn–Te": 2.93, "Sr–Te": 3.26}, "neighbours": {"Sr": "8 Te (2 at 3.26, 4 at 3.42 and 2 at 3.98 Å)", "Sn1": "6 Te (4 at 3.11 and 2 at 3.21 Å) [SnTe₆ octahedron]", "Sn2 and Sn3": "6 Te at 2.93 to 3.22 Å [SnTe₆ octahedron, uneven bonds, angles 87 to 93°]", "Te1": "2 Sn at 2.93 Å (133° apart) and 2 Sr at 3.26 Å", "Te2": "5 Sn (2 at 3.05, 2 at 3.19 and 1 at 3.21 Å) and 1 Sr at 3.98 Å", "Te3": "3 Sn (1 at 2.98 and 2 at 3.06 Å) and 2 Sr at 3.42 Å", "Te4": "6 Sn at 3.11 to 3.22 Å"}, "lowest_mixture_of_other_formulas": [{"formula": "Sn4Te5", "space_group": "P-3m1", "share_of_atoms": 0.692, "formation_energy_eV_per_atom": -0.26, "structure_is_by_analogy": true}, {"formula": "SnTe", "space_group": "Fm-3m", "share_of_atoms": 0.154, "formation_energy_eV_per_atom": -0.283, "structure_is_from": "the Materials Project"}, {"formula": "SrTe", "space_group": "Fm-3m", "share_of_atoms": 0.154, "formation_energy_eV_per_atom": -2.04, "structure_is_from": "the Materials Project"}], "energy_above_that_mixture_meV_per_atom": 28}, "notes_on_the_results": {"notes": ["Through its 8 Te, Sr shares faces with 2 Sr, edges with 10 Sn, and corners with 6 Sn. Through its 6 Te, Sn1 shares edges with 12 Sn, and corners with 2 Sr and 4 Sn (Sn–Te–Sn 179°). Through its 6 Te, Sn2 shares edges with 2 Sr and 10 Sn, and corners with 5 Sn (Sn–Te–Sn 177 to 180°). Through its 6 Te, Sn3 shares edges with 3 Sr and 7 Sn, and corners with 2 Sr and 4 Sn (Sn–Te–Sn 133 to 180°).", "No lower state came from starting with parallel or opposed spins."], "on_the_method": {"known_error": "On compounds with a large volume per atom in our tests, it missed measured formation enthalpies by 0.06 eV per atom and volumes by 1.7% on average. Its competing phases and elements may have used any of our builds. Put on one zero, their energies agreed within 0.13 meV per atom in nine of ten, but about one magnetic run in fifty ended in another state."}}, "run_times": {"relaxation_and_ground_state": ["The learned potential PET-MAD, first guess at the structure, which DFT may not use (26 atoms): 15 s on 4 vCPUs (AMD EPYC).", "r²SCAN+rVV10 single point, 14 runs: from 12 s (26 atoms, 15 k-points, spin-polarised) to 75 s (52 atoms, 24 k-points, spin-polarised, light settings) on 16 vCPUs (Intel Xeon), summing to 7.0 min.", "r²SCAN+rVV10 relaxation, 2 runs (26 atoms): 53 s (48 k-points, 7 steps) and 84 s (160 k-points, 6 steps) on 16 vCPUs (Intel Xeon).", "r²SCAN+rVV10 single point with band energies (26 atoms, 54 k-points, bands at 86 k-points): 80 s on 16 vCPUs (Intel Xeon).", "r²SCAN+rVV10 single point with density of states (26 atoms, 40 k-points, 320-point k-mesh for the density of states): 78 s on 16 vCPUs (Intel Xeon).", "r²SCAN+rVV10+SOC single point with density of states (26 atoms, 40 k-points, 320-point k-mesh for the density of states): 3.0 min on 16 vCPUs (Intel Xeon).", "Together these used 4.0 vCPU-hours."]}}